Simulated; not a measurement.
{"property": "binding of a point defect to a dislocation", "host": "Si", "host_structure": "diamond-cubic", "dislocation": "90° Shockley partial", "burgers_vector": "1/6⟨112⟩, 2.22 Å long", "line": "⟨110⟩", "glide_plane": "{111}", "form": "glide set, with the double-period reconstruction", "defect": "S in place of Si", "series": ["Substitutes for Si, and its vacancy, at the 90° Shockley partial (double period) in Si, by defect", "S in place of Si at the dislocations of Si, by dislocation", "Substitutional S at the 90° Shockley partial (double period) in diamond-cubic elements, by host"], "definition": "The defect's energy in the perfect crystal less that at its best place found at the core, each over the same cell without it, so that a positive value means attraction. The defect is defined by the atoms added and removed, and may take any shape. The main value has the Fermi level at the middle of each method's own gap, and on each side the charge that HSE06 makes stable there, among those found. The cores' own bands keep their filling.", "cell": "A periodic cell of 576 atoms, 15.4 Å long along the line, has two straight dislocations of opposite sign, joined by a ribbon of intrinsic stacking fault. Each lies 19 Å from the nearest other, and the cell was strained to cancel its mean stress, except along the line. One dislocation takes the defect.", "method": "Plane-wave PAW DFT in our DFT code, at 0 K, with no vibrations or spin–orbit coupling. Every run has a cutoff of 330 eV (the middle of its fade, and below the program's default for many elements) and Gaussian smearing of 0.01 eV. r²SCAN relaxed the structures, at its own lattice. The values in HSE06 and a dielectric-dependent r²SCAN hybrid (8.5% exact exchange, which is 1/ε∞ in r²SCAN) are single points on those. Each supercell's energy follows our DFT code's search for lower electronic states, magnetic ones included. The reference is a perfect supercell of 576 atoms with the same length along the line. Forces are under 0.02 eV/Å, at the k-point (¼, ¼, ¼). Charged cells have Kumagai and Oba's correction, with r²SCAN's static permittivity (a mean of 11.7), and the two cells are aligned by the potential at the atoms farthest from the cores. A charge counts only where our own test finds its carriers bound to the defect, and not spread through the cell or along a core. A carrier that only a hybrid's own relaxation would trap is missed.", "search": "At the core the learned potential PET-MAD made 79 relaxations, from unlike sites and from random leaps. At each charge of the main search another learned potential relaxed 59 starts. DFT relaxed 13 structures: the lowest of those and some sites picked for their strain or bonding, and at other charges its own lowest. The perfect crystal was searched likewise, with 7 in DFT.", "known_errors": "This kind of calculation missed its small check against measurements. In Si, r²SCAN binds neutral O 44% and neutral B 90% more strongly than measured, and neutral Au 53% more weakly, though measurements average over sites. A weaker check of sites, mostly against images of nitride alloys, passed with 9 of 10: in eight cases in GaN, AlN and diamond (four from one experiment) r²SCAN puts the solute on the observed side of the core, as its size alone would, and in GaN it picks the dislocation that gathers more Al, but not the one that gathers more Mg. Binding energies in other hosts, and the charge levels, are unchecked. In 15 repeats, a cell with 1.8 times the atoms changed r²SCAN's binding by 0.025 eV (3%) on average, and by up to 0.08 eV (20%) for a charged dopant in GaAs. In 5, a longer line changed it by 0.016 eV (1%) on average. In 29 random cases, two searches from different seeds, one twice as wide and neither with exchanges of atoms, gave main values within 0.05 eV in 25. For a vacancy and an interstitial in SiC they differed by 0.6 and 0.7 eV (19 and 66%). In 6 cases the energy at some charge differed by over 0.1 eV, so the other charges and the levels are less sure. On 67 bindings in 14 semiconductors, r²SCAN in VASP differed by 0.024 eV (2%) on average, and at most by 0.18 eV (43%), for Cu in InP. That leaves out five in which VASP ended in another spin state, and those in which it gave no value. In 58 tests of r²SCAN, PBEsol and RPBE on small cells, these settings gave forces within 0.5% of those at 600 eV with the default cores.", "charge": {"at_the_core": 0, "in_the_perfect_crystal": 1}, "binding_energy_eV": {"r²SCAN": 1.28, "HSE06": 1.29, "dielectric-dependent r²SCAN hybrid": 1.32}, "agreement": "All find attraction. They span 0.04 eV, or 3% of their mean size.", "by_charge": {"+2": {"r²SCAN at the core": "3 Si at 2.29–2.34 Å, 0.0 μB, and metastable, as freeing carriers to a band gains 0.16 eV", "r²SCAN in the perfect crystal": "4 Si at 2.43 Å, 0.0 μB"}, "+1": {"r²SCAN at the core": "3 Si at 2.29–2.32 Å, 1.0 μB, and metastable, as freeing carriers to a band gains 0.09 eV", "r²SCAN in the perfect crystal": "4 Si at 2.44–2.47 Å, 1.0 μB"}, "0": {"r²SCAN at the core": "3 Si at 2.20–2.60 Å, 0.0 μB", "r²SCAN in the perfect crystal": "4 Si at 2.46–2.48 Å, 0.0 μB", "binding_eV": {"r²SCAN": 1.48, "HSE06": 1.64}}, "−2": {"r²SCAN at the core": "not calculated", "r²SCAN in the perfect crystal": "leaves electrons in a band"}}, "charge_levels": {"about": "Transitions between the charges that count, in eV above the perfect crystal's valence edge, so with no shallow, hydrogen-like ones. HSE06 has only the charges that r²SCAN makes stable in or near its gap, at the core or in the crystal. The core's are given only within the window in which the clean core stays neutral, as judged by the clean array's bands and by opening a bond to trap two carriers.", "r²SCAN": {"crystal's_gap": 0.77, "in_the_perfect_crystal": {"+2/+1": 0.23, "+1/0": 0.58}, "window": [0.07, 0.59], "at_the_core": "none found", "binding_eV_with_the_Fermi_level_at_the_window's_ends": [0.8, 1.48]}, "HSE06": {"crystal's_gap": 1.15, "in_the_perfect_crystal": {"+2/+1": 0.55, "+1/0": 0.92}, "window": [0.09, 0.97], "at_the_core": {"+2/0": 0.14}, "binding_eV_with_the_Fermi_level_at_the_window's_ends": [0.44, 1.64]}}, "by_place": {"about": "r²SCAN's binding at each unlike place that it relaxed, with the charge 0 there and in the perfect crystal.", "columns": ["x from the core's middle (Å)", "y", "the clean site's volume (% over the crystal's)", "nearest atoms", "binding (eV)"], "rows": [[0.2, -0.6, 0.8, "3 Si at 2.20–2.60 Å", 1.48], [-0.1, -0.5, 0.0, "3 Si at 2.20–2.60 Å", 1.46], [2.6, -0.5, 2.6, "3 Si at 2.27–2.32 Å", 0.86], [-3.0, -0.4, 3.5, "3 Si at 2.29–2.32 Å", 0.82], [0.6, 2.6, 6.6, "2 Si at 2.20–2.21 Å", 0.47], [-2.2, -3.6, -5.9, "4 Si at 2.29–2.68 Å", 0.39], [10.1, 10.0, 0.1, "4 Si at 2.43–2.51 Å", -0.01, "between the dislocations"]]}, "structures_in_r²SCAN": {"about": "Of the main states. Atoms are given in Å from the guest, with z along the line, and at the core y normal to {111}. The crystal's nearest neighbours are 2.36 Å apart. A Löwdin charge depends on its basis, and suits only a comparison of the two places.", "clean_core": {"period_ang": 7.7, "in_7.70_ang_of_line": {"rings_of_3_4_5_or_7_atoms": {"5": 4, "7": 8}, "atoms_without_their_four_usual_neighbours": {}}, "shortest_and_longest_bonds_ang": {"Si–Si": [2.31, 2.46]}, "least_and_greatest_bond_angle_deg": [94, 134]}, "at_the_core": {"ang_from_the_core's_middle": 0.6, "side": "the extra half-plane's (compressed)", "clean_site's_Voronoi_volume_percent_over_the_crystal's": 0.8, "clean_site's_neighbours": {"Si": 4}, "electron's_potential_energy_at_the_clean_site_over_the_far_atoms'_eV": -0.13, "nearest_atoms": "3 Si at 2.20–2.60 Å", "ang_off_its_site": 1.1, "host_atoms_that_moved_over_0.3_bonds": 0, "Lowdin_charge_e": -0.21, "moment_added_to_the_cell_muB": 0.0, "atoms": ["S 0.00 0.00 0.00", "Si -0.86 0.98 -1.78", "Si -0.15 -2.20 0.08", "Si -0.03 0.91 2.43", "Si 2.43 0.25 1.94", "Si 0.51 0.06 -3.34", "Si 2.63 0.11 -2.15", "Si -2.66 0.26 2.12", "Si -3.08 0.27 -1.83", "Si 3.45 1.00 -0.06", "Si 0.94 -3.06 -1.80", "Si 0.87 -2.91 2.08", "Si -2.34 -2.92 0.11", "Si -0.30 3.32 -1.75", "Si -0.16 3.30 2.10", "Si -3.91 1.06 0.21", "Si 3.00 -2.06 2.00", "Si 3.08 -2.18 -1.88"]}, "in_the_perfect_crystal": {"nearest_atoms": "4 Si at 2.44–2.47 Å", "ang_off_its_site": 0.01, "host_atoms_that_moved_over_0.3_bonds": 0, "Lowdin_charge_e": -0.08, "moment_added_to_the_cell_muB": 1.0, "guest's_Hirshfeld_moment_muB": 0.06, "charge_correction_eV": 0.07, "atoms": ["S 0.00 0.00 0.00", "Si 0.00 2.44 0.00", "Si -2.31 -0.82 0.00", "Si 1.16 -0.82 -2.01", "Si 1.16 -0.82 2.01", "Si -1.12 3.13 -1.94", "Si 2.25 3.13 0.00", "Si -1.12 3.13 1.95", "Si -2.20 -3.16 0.00", "Si -3.33 0.01 -1.94", "Si -3.33 0.01 1.95", "Si 1.11 -3.16 -1.91", "Si 3.35 0.01 -1.91", "Si -0.02 0.01 -3.86", "Si 1.11 -3.16 1.91", "Si -0.01 0.01 3.86", "Si 3.35 0.01 1.91"]}}, "run_times": ["r²SCAN relaxation of the host alone in the dipole's cell, with a search for lower electronic states, in our DFT code (576 atoms): 339 s on 32 vCPUs (AMD EPYC).", "a search of a defect's sites and shapes, with the learned potential PET-MAD, 2 runs (576 atoms): 152 to 301 s each on 16 vCPUs (AMD EPYC).", "r²SCAN relaxation of the defect in the dipole's cell, with a search for lower electronic states, in our DFT code, 13 runs (576 atoms): 28 to 138 s each on one H100.", "relaxations with a learned potential, and not DFT, 8 runs (576 atoms): 3 to 13 s each on one shared H100.", "HSE06 single point of the defect in the dipole's cell, with a search for lower electronic states, in our DFT code, 2 runs (576 atoms): 47 s each on one H100.", "HSE06 single point of the host alone in the dipole's cell, with a search for lower electronic states, in our DFT code (576 atoms): 44 s on one H200.", "r²SCAN relaxation of carriers that the clean core traps, in the dipole's cell, with a search for lower electronic states, in our DFT code, 2 runs (576 atoms): 328 to 339 s each on 32 vCPUs (AMD EPYC).", "dielectric-dependent r²SCAN hybrid single point of the defect in the dipole's cell, with a search for lower electronic states, in our DFT code (576 atoms): 61 s on one H100.", "dielectric-dependent r²SCAN hybrid single point of the host alone in the dipole's cell, with a search for lower electronic states, in our DFT code (576 atoms): 54 s on one H200.", "r²SCAN relaxation of the host alone in the perfect supercell, with a search for lower electronic states, in our DFT code (576 atoms): 321 s on 32 vCPUs (AMD EPYC).", "r²SCAN relaxation of the defect in the perfect supercell, with a search for lower electronic states, in our DFT code, 7 runs (576 atoms): 27 to 70 s each on one H100.", "HSE06 single point of the defect in the perfect supercell, with a search for lower electronic states, in our DFT code, 3 runs (576 atoms): 45 to 50 s each on one H100.", "HSE06 single point of the host alone in the perfect supercell, with a search for lower electronic states, in our DFT code (576 atoms): 47 s on one H100.", "dielectric-dependent r²SCAN hybrid single point of the defect in the perfect supercell, with a search for lower electronic states, in our DFT code (576 atoms): 61 s on one H100.", "dielectric-dependent r²SCAN hybrid single point of the host alone in the perfect supercell, with a search for lower electronic states, in our DFT code (576 atoms): 56 s on one H200."]}